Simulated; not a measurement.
{"formula": "(H3O)LiSO4", "space_group": "Pna2_1", "property": "point defect", "of": {"defect": "Mn on Li's site"}, "method": {"name": "r²SCAN supercell at one k-point, searched from several starting structures in PBEsol, corrected for its size, and set against HSE06's band edges", "program": "VASP 6.6.1, with our DFT code for the band edges and the permittivity, and pydefect 0.10.1 for the correction", "known_error": "Twenty-nine levels of Ti to Cu, nearly all in tetrahedral semiconductors, were 0.2 eV from measured ones on average, but both in gaps of over 3.5 eV were 0.8 too high; formation energies were 0.5 eV off for Schottky and Frenkel pairs, nearly all in halides, and a like calculation of neutral oxygen vacancies was 0.8 eV off."}, "notes": ["Charges from +4 to −4 were calculated, in a supercell of 80 atoms whose images lie 10.1 Å apart. There, at one mean-value k-point, away from Γ, VASP relaxed 51 defect structures with PBEsol, and then, with r²SCAN, the best at each charge that the defect held. A relaxation stops, often at its first step in the second functional, once it is predicted to gain under 4 meV more in the first or 8 meV in the second, and that gain is counted. One that runs out of steps may have up to 50 meV left. The size correction (after Kumagai and Oba) uses a static permittivity of 5.0 to 6.6 by axis.", "Only the nearest neighbours are listed, so longer bonds may be left out.", "The remaining notes are on the crystal's structure and ground state.", "The gap in r²SCAN is typically 20 to 30% too narrow, by our tests."], "caution": "Some of these results are doubtful; see the notes after them.", "values": {"stable_charges": null, "transition_levels": null, "formation_energy_with_fermi_level_at_valence_band_top_eV": null, "formation_energy_with_fermi_level_in_mid_gap_eV": null}, "structure": {"cell": {"a": 8.425, "b": 8.345, "c": 5.622}, "sites": [["Li", "4a", 0.1989, 0.0825, 0], ["H", "4a", 0.01, 0.1793, 0.4846], ["H", "4a", 0.0926, 0.6471, 0.923], ["H", "4a", 0.1003, 0.3388, 0.3594], ["S", "4a", 0.1891, 0.9361, 0.5024], ["O", "4a", 0.0133, 0.2995, 0.4678], ["O", "4a", 0.0221, 0.9887, 0.5301], ["O", "4a", 0.1984, 0.7753, 0.4032], ["O", "4a", 0.2319, 0.554, 0.8396], ["O", "4a", 0.2322, 0.4427, 0.2392]], "relaxed_in": "r²SCAN", "starting_structure": "a calculated one from the Materials Cloud three-dimensional crystals database, as copied in the data set Massive Atomic Diversity"}, "ground_state": {"method": "r²SCAN", "program": "our DFT code", "energy_above_hull_meV_per_atom": 10, "magnetic_order": "none"}, "notes_on_the_results": {"notes": ["The band edges are HSE06's, by our DFT code, 7.7 eV apart. Aligned by the mean electrostatic potential, HSE06's valence-band top lies 0.85 eV below r²SCAN's, and its conduction-band bottom 0.37 eV above r²SCAN's, whose gap is 6.46 eV with the supercell's settings. Unless it is said below, a deep level stays put while those edges move, so its depth changes by that edge's shift.", "The defect's levels aren't settled, since at a charge of +4, +3, −2 and −3 the whole cell rearranged. Started from the same rearrangement, the perfect supercell gains nothing that matters in PBEsol, so the rearrangement is the defect's own, and reaches too far for this cell.", "The study goes on without counting those runs of the defect, so none of the numbers below is settled. That leaves no calculated state at a charge of +4, +3, −2 and −3, though one there may be stable. It may lie far lower, so any formation energy below may be far too high, and any charge beyond those that were calculated is a guess. As the Fermi level rises through the gap, the defect's charge goes from +2 to +1, then −1. (+2/+1) lies 1.36 eV above the valence-band top and 6.33 eV below the conduction-band bottom. (+1/−1) lies 4.64 eV above the valence-band top and 3.06 eV below the conduction-band bottom. It takes more than one electron at once (negative U), and there the charge 0 lies 1.37 eV higher.", "At a charge of +2, with four unpaired electrons and 95% of the atoms' spin on one Mn, it has 5 O at 1.91 to 2.19 Å, where Li had 4 O at 1.91 to 2.01 Å, and lies 0.5 Å off the site, and one O atom has moved 0.8 Å towards the defect's site. At a charge of +1, with five unpaired electrons and 97% of the atoms' spin on one Mn, it has 4 O at 2.01 to 2.08 Å, where Li had 4 O at 1.91 to 2.01 Å. At a charge of −1, with five unpaired electrons and 96% of the atoms' spin on one Mn, it has 4 O at 1.95 to 2.24 Å, where Li had 4 O at 1.91 to 2.01 Å, and lies 0.6 Å off the site, and one O atom has moved 1.4 Å off its site.", "Formation energy, not settled: 1.67 eV with the Fermi level in mid-gap (−3.53 eV at the valence-band top and −0.60 eV at the conduction-band bottom), under the conditions of growth that favour the defect most, with chemical potentials, counted from the elements at 0 K, of −3.31 eV for Mn and −3.57 eV for Li, in equilibrium with H₂ gas at 1000 K and 1 bar, solid (H₅O₂)₂(SO₄) from the Materials Project, solid (H₃O)HSO₄ from the Materials Project, solid Li₂SO₄ from the Materials Project and solid MnSO₄·H₂O. Where the energy is below zero, the defect would form until it had moved the Fermi level. These energies put the crystal 10 meV per atom above its competing phases of other formulas, which is within the functional's error, so it is taken as level with them, which narrows the chemical potentials' range or fixes them.", "At a charge of +2 the defect can capture an electron from the conduction-band bottom, which frees 6.33 eV. Its luminescence isn't settled, since its levels aren't, so these numbers are only for information. The atoms then move, by 7.5 amu^½ Å in mass-weighted distance, and give 1.84 eV to phonons, so the emission peaks at 4.50 eV. Of that relaxation, 0.46 eV is the correction for the cell's size, mostly for the ions' polarisation beyond it. The motion and its forces are only those within the cell. By the forces that set off that motion, the phonons' mean energy is 90 meV, and so the Huang–Rhys factor is 20. That makes the band 0.96 eV wide at half its height in the cold, and 0.99 eV at 300 K. The two states' parabolas cross 2.8 eV up, which is the classical barrier to capture without light. Any error in HSE06's gap passes into these energies.", "At a charge of +4, +3, 0, −1, −2, −3 and −4 at least one starting structure didn't settle, or rearranged the whole cell, and is left out. Where Mn has a partly filled d or f shell, its levels are less sure, since r²SCAN misplaces such a shell.", "These further numbers aren't settled. States at a charge of +3, −2 and −3 aren't counted, since the whole cell rearranged. If they are counted, then by r²SCAN's own states, at +3, +2, +1, 0, −1, −2 and −3, (−1/−3) lies 1.52 eV below the conduction-band bottom, the uncounted state at a charge of +3 misses being stable by 0.85 eV and the uncounted state at a charge of −2 misses being stable by 0.53 eV."]}, "run_times": {"this_property": ["Our DFT code, r²SCAN single point, 2 runs (40 atoms): 11 s (24 k-points) and 45 s (120 k-points) on 4 vCPUs (Intel Xeon 6975P-C).", "Our DFT code, HSE06 single point (40 atoms, 16 k-points): 60 s on 16 vCPUs (AMD EPYC).", "Our DFT code, r²SCAN single point with band energies (40 atoms, 54 k-points, bands at 4 k-points): 14 s on 16 vCPUs (AMD EPYC).", "Our DFT code, r²SCAN DFPT Γ-point phonons, permittivity and Born charges with their ground state (40 atoms, 24 k-points, further k-points of its own for the field's response): 3.0 min on 4 vCPUs (AMD EPYC 9R45).", "pydefect, finite-size charge corrections, 54 runs: 1 to 4 s each on 4 vCPUs, summing to 2.1 min.", "Its runs, timed or not, include those on the perfect crystal, and any on an element, but not those behind its hull of competing phases."]}}